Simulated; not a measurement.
{"formula": "Sr3(PO4)2", "space_group": "R-3m", "property": "point defect", "of": {"defect": "S on O's site", "site": ["O", "6c", 0, 0, 0.3294]}, "method": {"name": "HSE06 supercell at one k-point, with the atoms held where r²SCAN left them after a search in PBEsol, and corrected for its size", "program": "VASP 6.6.1, with our DFT code for the band gap and the permittivities, and pydefect 0.10.1 for the correction", "known_error": "This sort of defect wasn't checked systematically, but donors' levels deeper than 0.1 eV were 0.3 eV from measured ones on average, and anion vacancies' 0.5 eV."}, "notes": ["An electron that might trap itself beside it wasn't sought. Only the nearest neighbours are listed, so longer bonds may be left out.", "The remaining notes are on the crystal's structure and ground state.", "The gap in r²SCAN is typically 20 to 30% too narrow, by our tests."], "caution": "Some of these results are doubtful; see the notes after them.", "values": {"host_band_gap_eV": 7.44, "stable_charges": [2, 0, -2], "transition_levels": [{"charges": "+2/0", "above_valence_band_eV": 1.65, "below_conduction_band_eV": 5.79}, {"charges": "0/-2", "above_valence_band_eV": 6.28, "below_conduction_band_eV": 1.16}]}, "structure": {"cell": {"a": 5.391, "c": 19.821}, "sites": [["Sr", "3a", 0, 0, 0], ["Sr", "6c", 0, 0, 0.2066], ["P", "6c", 0, 0, 0.4067], ["O", "6c", 0, 0, 0.3294], ["O", "18h", 0.156, 0.844, 0.5668]], "relaxed_in": "r²SCAN", "starting_structure": "a measured one from the Crystallography Open Database"}, "ground_state": {"method": "r²SCAN", "program": "our DFT code", "energy_above_hull_meV_per_atom": 0, "magnetic_order": "none"}, "notes_on_the_results": {"notes": ["Charges from +2 to −2 were calculated, in a supercell of 78 atoms whose images lie 10.6 Å apart. There, at one mean-value k-point, away from Γ, VASP relaxed 18 defect structures with PBEsol, and then, with r²SCAN, the best at each charge that the defect held. A relaxation stops, often at its first step in the second functional, once it is predicted to gain under 4 meV more in the first or 8 meV in the second, and that gain is counted. One that runs out of steps may have up to 50 meV left. The size correction (after Kumagai and Oba) uses a static permittivity of 8.3 to 19.8 by axis. Of two sites it is on the one that is lowest at a charge of 0, by 0.28 eV in PBEsol. Its other charges were started only there, and on another site its levels may differ.", "VASP then ran HSE06 on five of the defect's structures and on the perfect cell, with the atoms held. Those are the states that were stable in r²SCAN or might become so, and the hybrid hasn't tested any other charge. The valence-band top is the perfect cell's highest level, moved by r²SCAN's step from its k-point to the true top, and the gap of 7.4 eV is HSE06's by our DFT code.", "As the Fermi level rises through the gap, the defect's charge goes from +2 to 0, then −2. (+2/0) lies 1.65 eV above the valence-band top and 5.79 eV below the conduction-band bottom. It takes more than one electron at once (negative U), and there the charge +1 lies 0.29 eV higher. (0/−2) lies 6.28 eV above the valence-band top and 1.16 eV below the conduction-band bottom. It takes more than one electron at once (negative U), and there the charge −1 lies 0.91 eV higher.", "Counting from the valence-band top, the study from r²SCAN's energies, in the same gap, has (+2/0) at 1.57 eV; (0/−2) at 6.30 eV.", "At a charge of 0, it has 1 P at 1.98 Å and 1 Sr at 2.62 Å, where O had 1 P at 1.53 Å and 1 Sr at 2.44 Å. At a charge of −2, it has 4 Sr at 2.62 to 2.87 Å, 3 O at 2.92 Å and 1 P at 2.97 Å, where O had 1 P at 1.53 Å, 1 Sr at 2.44 Å and 3 O at 2.52 Å, and one P atom has moved 1.3 Å away from the defect's site. At a charge of +2, it has 1 O at 1.73 Å and 1 P at 2.09 Å, where O had 1 P at 1.53 Å, and lies 0.7 Å off the site, and one O atom has moved 0.8 Å towards the defect's site.", "At a charge of +2, HSE06 leaves a force of 0.9 eV/Å, net of any in the perfect cell, on an atom, so that state might gain up to some tenths of an eV by relaxing.", "HSE06 often makes so wide a gap too narrow, by a few tenths of an eV or, in the widest, by over 2 eV, so levels may lie further from one edge or both than is given, and one just inside the true gap may be missed."]}, "run_times": {"this_property": ["Our DFT code, r²SCAN single point (13 atoms, 108 k-points): 6 s on 4 vCPUs (AMD EPYC).", "Our DFT code, HSE06 single point with band energies (13 atoms, 36 k-points, bands at 3 k-points): 30 s on 16 vCPUs (AMD EPYC).", "Our DFT code, r²SCAN single point with band energies (13 atoms, 128 k-points, bands at 4 k-points): 10 s on 4 vCPUs (AMD EPYC).", "Our DFT code, r²SCAN DFPT Γ-point phonons, permittivity and Born charges with their ground state (13 atoms, 108 k-points, further k-points of its own for the field's response): 18 s on 16 vCPUs (AMD EPYC).", "pydefect, finite-size charge corrections, 21 runs: 2 to 3 s each on 4 vCPUs (AMD EPYC), summing to 55 s.", "Its runs, timed or not, include those on the perfect crystal, and the semilocal search for the defect's structures."]}}